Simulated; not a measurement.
{"formula": "Hf2TlC", "space_group": "P6_3/mmc", "property": "electric field gradients and quadrupole couplings", "method": {"name": "r²SCAN", "program": "dft", "known_error": "In our tests on 74 crystals, 83 quadrupole couplings of various elements lay typically 10% from the measured ones, and within 25% four times in five, though small ones can be far off."}, "notes": ["The gradients are for atoms at rest. Vzz is the tensor's principal value of largest size. A coupling is the size of eQVzz/h, for the isotope's tabulated quadrupole moment Q (Stone, IAEA, INDC(NDS)-0833, 2021).", "Spin–orbit coupling is left out, which can move the gradients at and beside Hf and Tl. In our tests it moved some heavy elements' by next to nothing, and Bi's in Bi₂Se₃ by over half.", "We haven't compared a gradient at Tl with measurement, so the known error doesn't cover it."], "caution": "Some of these results are doubtful; see the notes after them.", "structure": {"cell": {"a": 3.334, "c": 14.75}, "sites": [["Hf", "4f", "1/3", "2/3", 0.5818], ["Tl", "2c", "1/3", "2/3", 0.25], ["C", "2a", 0, 0, 0]], "relaxed_in": "r²SCAN", "starting_structure": "a calculated one from the Materials Project"}, "values": {"sites": {"Hf": {"Vzz_1e21_V_per_m2": 11.1, "asymmetry": 0.0, "Vzz_axis": "along c", "isotope": "177Hf", "quadrupole_coupling_size_MHz": 906, "highest_NQR_line_MHz": 194}, "Tl": {"Vzz_1e21_V_per_m2": -63.6, "asymmetry": 0.0}, "C": {"Vzz_1e21_V_per_m2": 0.19, "asymmetry": 0.0}}}, "ground_state": {"method": "r²SCAN", "program": "dft", "energy_above_hull_meV_per_atom": 0, "magnetic_order": "none"}, "notes_on_the_results": {"notes": ["At Tl and C, a coarser mesh of k-points may change the gradient by up to a quarter, or by 0.04 × 10²¹ V/m² where it is small."]}, "run_times": {"this_property": ["r²SCAN single point with electric field gradients (8 atoms, 3,456 k-points): 11 s on 16 vCPUs (AMD EPYC).", "r²SCAN single point with electric field gradients (8 atoms, 1,805 k-points): 22 s on 4 vCPUs (AMD EPYC).", "Together these used 4.4 vCPU-minutes."]}}